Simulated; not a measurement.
{"formula": "Ba3SrFe2O9", "space_group": "P-3m1", "property": "Bader charges", "method": {"name": "r²SCAN+U (U = 2.5 eV on Fe), with Bader's analysis of the density", "program": "our DFT code", "known_error": "In our tests on over 100 crystals, our DFT code's and VASP's mean charges of an element differed by 0.01 e in the median, and by about 0.3 e at most, in perchlorates, where our DFT code's match a calculation with all the electrons."}, "notes": ["Sites are numbered by element in the order of the structure's list, and are given only where an element's atoms differ by 0.05 e or more.", "A Bader charge is not an oxidation state: in a salt it's usually smaller, and in an alloy it also counts how the atoms share the space.", "Our own script averages the atoms' charges, and gives any maximum of the density on a bond between two like atoms of a non-metal or metalloid to those atoms.", "The remaining notes are on the crystal's structure and ground state.", "In our tests on oxides, the gap in r²SCAN with a U missed measured ones by 0.5 eV on average, and was about as often too wide as too narrow.", "r²SCAN+U can choose the wrong magnetic order, or give one to a crystal that really has none."], "structure": {"cell": {"a": 5.74, "c": 7.339}, "sites": [["Ba", "1a", 0, 0, 0], ["Ba", "2d", "1/3", "2/3", 0.301], ["Sr", "1b", 0, 0, 0.5], ["Fe", "2d", "1/3", "2/3", 0.8399], ["O", "3e", 0.5, 0, 0], ["O", "6i", 0.1839, 0.8161, 0.7034]], "relaxed_in": "r²SCAN+U (U = 2.5 eV on Fe)", "starting_structure": "a calculated one from the Alexandria database"}, "values": {"mean_charges_e": {"Ba": 1.59, "Sr": 1.58, "Fe": 1.96, "O": -1.14}, "charges_of_unlike_sites_e": {"O1": -1.19, "O2": -1.11}, "mean_basin_volumes_Å3": {"Ba": 22.1, "Sr": 14.7, "Fe": 6.6, "O": 12.8}}, "ground_state": {"method": "r²SCAN+U", "program": "our DFT code", "energy_above_hull_meV_per_atom": 86, "magnetic_order": "antiferromagnetic"}, "run_times": {"this_property": ["Our DFT code, r²SCAN+U single point with Bader charges (30 atoms, 144 k-points, spin-polarised): 38 s on 16 vCPUs (AMD EPYC)."]}}